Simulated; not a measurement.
{"formula": "Ag6CrSiO8", "space_group": "I4_1/amd", "property": "surface energy and work function", "of": {"face": "(1 1 2)", "termination": "Ag, with AgO2 at 0.77 Å beneath it as cut"}, "method": {"name": "r²SCAN on a slab", "program": "dft", "known_error": "In our r²SCAN tests, work functions were 0.2 eV too low on average and up to 0.7 (37 faces of 16 crystals), and five elements' mean surface energies within 21% of measurement; compounds' are untested."}, "notes": ["The surface stress is rough: in our test on one face of a metal, it went from 0.8 to 1.9 N/m with the mesh and the thickness.", "The cut breaks 15.7 Ag–O (2.19 to 2.47 Å) and 5.9 Ag–Ag (2.88 to 3.04 Å) bonds per nm², for the two new faces together.", "The slab is bare and stoichiometric. A learned potential (PET-OMat) chose its cut and starting positions, from which r²SCAN relaxed it. A reconstruction may have been missed, and no other thickness was tried."], "caution": "Some of these results are doubtful; see the notes after them.", "values": {"surface_energy_J_per_m2": 0.52, "work_function_eV": null, "tensile_surface_stress_averaged_over_directions_N_per_m": -0.6, "outer_atoms_move_out_from_slab_middle_A": {"Ag": -0.54}}, "structure": {"origin_choice": 2, "cell": {"a": 6.952, "c": 18.215}, "sites": [["Ag", "8e", 0, 0.25, 0.1386], ["Ag", "16f", 0.2927, 0, 0], ["Cr", "4a", 0, 0.75, 0.125], ["Si", "4b", 0, 0.25, 0.375], ["O", "16h", 0, 0.0544, 0.9261], ["O", "16h", 0, 0.0562, 0.3234]], "relaxed_in": "r²SCAN", "starting_structure": "a calculated one from the Materials Project", "slab": {"atoms": 96, "thickness_A": 13.0, "surface_cell": {"a": 9.83, "b": 10.35, "gamma": 90.0}}}, "ground_state": {"method": "r²SCAN", "program": "dft", "energy_above_hull_meV_per_atom": 0, "magnetic_order": "none"}, "notes_on_the_results": {"notes": ["The crystal has next to no gap, but the slab has one of 0.24 eV, and its Fermi level is taken at the middle of that. So its levels are unreliable, and aren't given as values.", "The remaining notes are on the crystal's structure and ground state.", "The ground state's bands, in r²SCAN, touch or overlap only slightly, and that functional can close a real gap."]}, "run_times": {"this_property": ["The learned potential PET-OMat, first guess at the structure, which DFT may not use (32 atoms): 15 s on 4 vCPUs (AMD EPYC).", "The learned potential PET-OMat, screening and relaxations of candidate slabs, 5 runs: from 95 s (at most 112 atoms, 1 face) to 20 min (at most 177 atoms, 6 faces) on 16 vCPUs, summing to 40 min.", "r²SCAN relaxation in a fixed cell, 5 runs (cell with vacuum): from 2.1 min (64 atoms, 36 k-points, 6 steps) to 4.0 min (64 atoms, 36 k-points, 5 steps) on 16 vCPUs, summing to 14 min.", "r²SCAN single point, 8 runs: from 22 s (32 atoms, 8×8×8 k-mesh) to 3.2 min (64 atoms, 64 k-points, cell with vacuum) on 16 vCPUs, summing to 14 min.", "r²SCAN single point with band energies, 3 runs (cell with vacuum): from 1.7 min (64 atoms, 64 k-points, bands at 16 k-points) to 3.1 min (64 atoms, 64 k-points, bands at 15 k-points) on 16 vCPUs (AMD EPYC), summing to 7.0 min.", "Together these used 20 vCPU-hours.", "These runs were for 5 cuts of its faces together."]}}